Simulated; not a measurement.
{"formula": "GdRu2SiC", "space_group": "Cmcm", "property": "dilute substitutional solute", "of": {"solute": "Ni"}, "method": {"name": "r²SCAN supercell, relaxed in a fixed cell and corrected for its strain", "program": "dft", "known_error": "In pure non-magnetic metals, plain r²SCAN missed 22 measured heats of solution by 0.13 eV on average and up to 0.5, 32 changes of volume by 0.6 Å³ and up to 3.8, with transition metals' the worst, and 18 bindings with a vacancy by 0.07 eV and up to 0.2, and all three heats at saturation were 0.3 to 0.7 eV too high; no compound was checked; no magnet was checked in this functional."}, "notes": ["The remaining notes are on the crystal's structure and ground state.", "r²SCAN can choose the wrong magnetic order in a metal."], "caution": "Some of these results are doubtful; see the notes after them.", "values": {"replaces": "Ru", "heat_of_solution_from_its_element_eV": -0.31, "chemical_potential_of_the_replaced_atom_for_that_heat_from_its_element_eV": -0.44, "heat_of_solution_at_saturation_eV": 0.02, "change_of_volume_Å3_per_solute_atom": -3.6}, "structure": {"cell": {"a": 3.835, "b": 11.052, "c": 7.133}, "sites": [["Gd", "4c", 0, 0.4509, 0.25], ["Ru", "8f", 0, 0.1642, 0.0574], ["Si", "4c", 0, 0.7297, 0.25], ["C", "4a", 0, 0, 0]], "relaxed_in": "r²SCAN", "starting_structure": "a measured one from the Crystallography Open Database"}, "ground_state": {"method": "r²SCAN", "program": "dft", "energy_above_hull_meV_per_atom": 0, "magnetic_order": "antiferromagnetic"}, "notes_on_the_results": {"notes": ["One atom of Ni took the place of one of Ru or Si or C or Gd in an antiferromagnetic supercell of 80 atoms that repeats every 10.7 Å, and the atoms were relaxed in the fixed cell. Each of four unlike sites was calculated.", "Its heat of solution on Ru is −0.31 eV, counted from ferromagnetic fcc Ni (space group Fm-3m), so dissolving it gives off heat. That is for the growth of the host that favours the solute most, with a chemical potential, counted from the element at 0 K, of −0.44 eV for Ru, in equilibrium with solid GdRu₂Si₂ from the Materials Project and solid GdC₂ from our own calculations. The heat would be −0.09 eV on Si, 1.94 eV on C and 2.74 eV on Gd, in the growth that favours each. So those differences needn't be site preferences. The Ni prefers the site of Ru to that of Si by 0.98 eV where the host is grown poorest in Ru, the site of Si to that of Ru by 0.22 eV where it is poorest in Si, the site of Ru to that of Si by 0.05 eV where it is poorest in C, and the site of Ru to that of Si by 0.62 eV where it is poorest in Gd. At saturation the heat on Ru is 0.02 eV, with chemical potentials, counted from the elements at 0 K, of −0.13 eV for Ni and −0.24 eV for Ru, in equilibrium with elemental C, solid GdRu₂Si₂ from the Materials Project, solid GdNiC₂ from the Materials Project and solid GdNi₄Si (structure by analogy). That heat depends on how stable solid GdNi₄Si really is, for which only a predicted structure was used. With little or no cost even then, it may dissolve far beyond the dilute limit, or form a compound that isn't listed.", "With the Ni on Ru, relaxing moves the nearest atom, C, by 0.01 Å inwards. The Ni ends 0.04 Å off the site, and as nearest neighbours has 1 C at 1.82 Å. By the cell's stress and the host's bulk modulus, each atom of Ni would shrink the crystal by 3.6 Å³, or 24% of a mean atom's volume. The Ni has next to no moment.", "On Si the Ni would change the volume by −1.8 Å³, and has 6 Ru at 2.44 Å. On C it would change the volume by +9.2 Å³, and has 2 Ru at 2.24 Å. On Gd it would change the volume by −2.2 Å³, ends 1.24 Å off the site, and has 2 C at 1.92 Å.", "No site between the atoms was calculated. Each cell was relaxed again after the Ni had been pushed 0.3 Å off its place, so that no symmetry could hold it. That lowered the cell's energy by 0.03 eV for the lone Ni on C, and the results above are for that form. A lower form may still have been missed. Zero-point motion and the entropy of vibrations are left out."]}, "run_times": {"this_property": ["Choice of a supercell: 2 s on 16 vCPUs (AMD EPYC).", "r²SCAN single point, 15 runs (spin-polarised): from 64 s (80 atoms, 12 k-points) to 9.9 min (80 atoms, 120 k-points) on 16 vCPUs, summing to 48 min.", "r²SCAN single point, 3 runs (80 atoms, 120 k-points, spin-polarised): 6.9 to 19 min each on 32 vCPUs, summing to 38 min.", "r²SCAN relaxation in a fixed cell, 13 runs (80 atoms, 12 k-points, spin-polarised): from 85 s (5 steps) to 13 min (21 steps) on 16 vCPUs, summing to 61 min.", "Together these used 49 vCPU-hours.", "Its runs, timed or not, include those on the perfect crystal, but not any shared ones behind its elements' energies and its competing phases."]}}